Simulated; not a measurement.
{"formula": "CsTlNpBr6", "space_group": "P-31c", "property": "relaxed structure and formation energy", "method": {"name": "r²SCAN+U (U = 1 eV on Np)", "program": "dft", "known_error": "On 18 oxides and halides of Np and Pu in our tests, each left out of the fit of its elements' energies, it missed measured formation enthalpies by 0.04 eV per atom on average, but, partly against estimated enthalpies, it put some halides 0.05 to 0.27 too low."}, "notes": ["A learned potential took the relaxation's first steps, and DFT finished it. No distortion of lower symmetry was looked for, except any that an order of spins or orbitals brings, so the crystal may be unstable against one.", "The values with spin–orbit coupling rest on a further run, with no atom moved and the spins started along c. All the others leave it out.", "The hull is built from a list of measured and predicted phases of these elements, in the same method. Most of those were relaxed by a learned potential and then loosely by DFT, which in a few left the potential's cell as it was.", "The energies of the metals with a U, and of O₂, F₂ and Cl₂, each have a shift that is fitted to measured formation enthalpies.", "In our tests on halides, partly against estimated enthalpies, the method favoured trivalent Np too much, by up to 0.25 eV per atom, which bears on the energy above the hull.", "The formation energy is relative to bcc Cs, hcp Tl, Np's fitted energy and solid Br₂.", "Our list of phases has no other structure of this formula, so none was compared.", "The moments on neptunium are the spins alone, without the orbital moment, which opposes the spin and is usually as large or larger. The real moments on neptunium, and their order, may be quite different, or they may vanish.", "Neptunium has no stable isotope, so this crystal is radioactive.", "The formation energy isn't corrected for spin–orbit coupling.", "In our tests on NpO₂ and PuO₂, the gap in r²SCAN+U was 0.9 to 1.4 eV too narrow (against the measured gaps in McCleskey et al., J. Appl. Phys. 113, 013515, 2013).", "r²SCAN+U can choose the wrong magnetic order, or give one to a crystal that really has none."], "caution": "Some of these results are doubtful; see the notes after them.", "structure": {"cell": {"a": 8.544, "c": 11.922}, "sites": [["Cs", "2c", "1/3", "2/3", 0.25], ["Tl", "2b", 0, 0, 0], ["Np", "2d", "2/3", "1/3", 0.25], ["Br", "12i", 0.0764, 0.3927, 0.6159]], "relaxed_in": "r²SCAN+U (U = 1 eV on Np)", "before_relaxation": {"source": "a calculated one from the Alexandria database", "space_group": "P-31c", "cell": {"a": 8.546, "c": 12.41}, "sites": [["Cs", "2c", "1/3", "2/3", 0.25], ["Tl", "2b", 0, 0, 0], ["Np", "2d", "2/3", "1/3", 0.25], ["Br", "12i", 0.0762, 0.3929, 0.6204]]}}, "values": {"formation_energy_eV_per_atom": -1.603, "energy_above_hull_meV_per_atom": 55, "band_gap_eV": 1.86, "gap_is_direct": false, "least_direct_gap_eV": 1.88, "density_g_per_cm3": 4.64, "volume_Å3_per_atom": 41.88, "magnetic_order": "ferromagnetic", "kind_of_order_is_decided_in_this_method": false, "net_moment_μB_per_formula_unit": 3.0, "band_gap_with_spin_orbit_eV": 1.76, "dimensions_of_bonding": 3, "is_polar": false, "nearest_neighbours_Å": {"Np–Br": 2.78, "Tl–Br": 3.38, "Cs–Br": 3.65}, "neighbours": {"Cs": "6 Br at 3.65 Å", "Tl": "6 Br at 3.38 Å", "Np": "6 Br at 2.78 Å [NpBr₆ octahedron, angles 86 to 94°]", "Br": "1 Np at 2.78 Å, 1 Tl at 3.38 Å and 1 Cs at 3.65 Å"}, "lowest_mixture_of_other_formulas": [{"formula": "Cs2NpBr6", "space_group": "I4/mmm", "share_of_atoms": 0.5, "formation_energy_eV_per_atom": -1.923, "structure_is_from": "the Materials Project"}, {"formula": "Tl2NpBr6", "space_group": "P2_1/c", "share_of_atoms": 0.5, "formation_energy_eV_per_atom": -1.392, "structure_is_from": "Alexandria"}], "energy_above_that_mixture_meV_per_atom": 55}, "notes_on_the_results": {"notes": ["Another state ties with parallel spins, which are shown by convention.", "Through its 6 Br, Tl shares corners with 6 Np. Through its 6 Br, Np shares corners with 6 Tl. That count leaves out Cs.", "The magnetic order is undecided, since the lowest states are too close to rank with confidence. The spins lie 7.7 Å or more apart and hardly couple, so they would be paramagnetic at all but the lowest temperatures.", "The gap depends on the order: in r²SCAN+U and on the same k-points, another state, with opposed spins and no net moment, has a gap that is 0.05 eV wider.", "Occupations of the f shells' natural orbitals, out of 1 for each spin, with U = 1 eV on Np: Np, majority 1.00 × 3, 0.17, 0.16 × 2, 0.00 and minority 0.10, 0.09 × 2, 0.03 × 3, 0.00. These 5f orbitals are found without spin–orbit coupling, which would mix them, so the real states are combinations of them.", "The electrons with a U may settle in several states, and this is the lowest that a search found in this cell.", "The band gap is indirect, from a point near k = (0.67, −0.33, 0.22) to a point near k = (0.67, −0.33, 0.44). At their nearest, the two edges' k-points lie 0.12 Å⁻¹ apart. Both edges of the gap belong to the majority spin. The least direct gap within one spin lies at a point near k = (0.59, −0.3, 0.26). Here k is in the reciprocal axes of the conventional cell."]}, "run_times": {"relaxation_and_ground_state": ["The learned potential PET-OMat, first guess at the structure, which DFT may not use (18 atoms): 9 s on 4 vCPUs (AMD EPYC).", "r²SCAN+U single point, 12 runs (18 atoms): from 44 s (12 k-points, spin-polarised, light settings) to 20 min (18 k-points, spin-polarised) on 4 vCPUs (Intel Xeon), summing to 70 min.", "r²SCAN+U single point, 3 runs (36 atoms, spin-polarised, light settings): from 32 s (6 k-points) to 93 s (16 k-points) on 16 vCPUs (Intel Xeon), summing to 2.7 min.", "r²SCAN+U search for the lowest filling of the orbitals, 2 runs (18 atoms, 3 k-points, spin-polarised, light settings): 29 to 42 s each on 4 vCPUs (Intel Xeon).", "r²SCAN+U relaxation, 4 runs (spin-polarised): from 93 s (18 atoms, 96 k-points, 2 steps) to 7.2 min (36 atoms, 48 k-points, 2 steps) on 16 vCPUs (Intel Xeon), summing to 13 min.", "r²SCAN+U single point with band energies, 3 runs (18 atoms, spin-polarised): from 20 s (12 k-points, bands at 13 k-points) to 74 s (96 k-points, bands at 35 k-points) on 16 vCPUs (Intel Xeon), summing to 2.6 min.", "r²SCAN+U+SOC single point with band energies (18 atoms, 12 k-points, bands at 13 k-points): 4.2 min on 16 vCPUs (Intel Xeon).", "Together these used 11 vCPU-hours."]}}